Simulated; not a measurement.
{"formula": "AgNb3O8", "space_group": "Ibam", "property": "point defect", "of": {"defect": "interstitial Ag"}, "method": {"name": "DD-RSH-CAM supercell at one k-point, with the atoms held where r²SCAN left them after a search in PBEsol, and corrected for its size", "program": "VASP 6.6.1, with our DFT code for the band gap and the permittivities, and pydefect 0.10.1 for the correction", "known_error": "This sort of defect wasn't checked systematically, but donors' levels deeper than 0.1 eV were 0.4 eV from measured ones on average, and anion vacancies' 0.2 eV."}, "notes": ["Charges from +3 to −1 were calculated, in a supercell of 96 atoms whose images lie 10.2 Å apart. There, at one k-point, VASP relaxed ten defect structures with PBEsol, and then, with r²SCAN, the best at each charge that the defect held. A relaxation stops, often at its first step in the second functional, once it is predicted to gain under 4 meV more in the first or 8 meV in the second, and that gain is counted. One that runs out of steps may have up to 50 meV left. The size correction (after Kumagai and Oba) uses a static permittivity of 24 to 75 by axis.", "VASP then ran DD-RSH-CAM on three of the defect's structures and on the perfect cell, with the atoms held. Those are the states that were stable in r²SCAN or might become so, and the hybrid hasn't tested any other charge. The valence-band top is the perfect cell's highest level, moved by r²SCAN's step from its k-point to the true top, and the gap of 3.8 eV is DD-RSH-CAM's by our DFT code. DD-RSH-CAM's share of exact exchange falls from 100% at short range to 15% at long range, which is the inverse of the crystal's electronic permittivity, and is half way between at 0.3 Å. Where a band edge is made of d levels whose shell isn't full, DD-RSH-CAM's gap can be far too wide: by 1 to 3 eV in the monoxides from MnO to NiO (Liu et al., 2020, J. Phys.: Condens. Matter 32, 015502). In our tests it is 0.7 eV too wide in TiO₂, whose shell is empty, and in LiCoO₂, whose cobalt has no moment, it is 6.5 eV where HSE06 gives 4.2.", "Only a few of its possible places were calculated, so a lower one may have been missed. Only the nearest neighbours are listed, so longer bonds may be left out.", "The remaining notes are on the crystal's structure and ground state.", "The measured crystal that matches it was made under high pressure, and may be only metastable at normal pressure.", "A real form can lie above another if it is made at high pressure or temperature. DFT can also misrank two forms, as r²SCAN puts rutile above anatase, and hcp Co above bcc.", "r²SCAN puts Cu's and Ag's filled d levels too high, so such a compound's gap is typically 0.8 to 1.5 eV too narrow, and can close."], "caution": "Some of these results are doubtful; see the notes after them.", "values": {"host_band_gap_eV": 3.77, "stable_charges": [3, 1, 0], "further_charges_may_be_stable": true, "transition_levels": [{"charges": "+3/+1", "above_valence_band_eV": 0.28, "below_conduction_band_eV": 3.49}, {"charges": "+1/0", "above_valence_band_eV": null, "below_conduction_band_eV": null}]}, "structure": {"cell": {"a": 7.399, "b": 10.355, "c": 7.049}, "sites": [["Ag", "4a", 0, 0, 0.25], ["Nb", "4b", 0.5, 0, 0.25], ["Nb", "8j", 0.245, 0.2338, 0], ["O", "8j", 0.0125, 0.1682, 0], ["O", "8j", 0.1094, 0.5746, 0], ["O", "16k", 0.1925, 0.3581, 0.1994]], "relaxed_in": "r²SCAN", "starting_structure": "a measured one from the Crystallography Open Database"}, "ground_state": {"method": "r²SCAN", "program": "our DFT code", "energy_above_hull_meV_per_atom": 9, "magnetic_order": "none"}, "notes_on_the_results": {"notes": ["As the Fermi level rises through the gap, the defect's charge goes from +3 to +1, then 0. (+3/+1) lies 0.28 eV above the valence-band top and 3.49 eV below the conduction-band bottom. It takes more than one electron at once (negative U), and there the charge +2 lies 0.32 eV higher. (+1/0) isn't settled: at a charge of 0, its electron might trap itself in so polar a crystal, and no distortion that would trap it was calculated. It isn't known whether the defect can turn negative.", "Counting from the valence-band top, the study from r²SCAN's energies, in HSE06's gap of 3.0 eV, has (+3/+1) at 0.23 eV; (+1/0) not settled. That puts (+3/+1) 2.80 eV below HSE06's conduction-band bottom.", "At a charge of +1, it has 2 O at 2.00 Å, and 2 Ag atoms have moved 0.9 Å away from it. At a charge of +3, it has 4 O at 2.02 to 2.12 Å, and one Ag atom has moved 1.1 Å away from it.", "At a charge of +3, DD-RSH-CAM leaves a force of 1.2 eV/Å, net of any in the perfect cell, on an atom, so that state might gain up to some tenths of an eV by relaxing.", "Where Ag has a partly filled d or f shell, its levels are less sure, since its structures and spins are r²SCAN's, and a hybrid too can misplace such a shell. So near the valence-band top, and at so high a charge, (+3/+1) may not lie in the gap at all, given the error of the correction for the cell's size.", "In the study in r²SCAN, the last hole at a charge of +3 is bound hardly more deeply, if at all, than one that traps itself in the perfect crystal, which gains 0.47 eV with its self-interaction avoided. So it may belong or pass to the host, and that charge may not be stable.", "The remaining notes are on the crystal's structure and ground state.", "The crystal lies 9 meV per atom above another structure of this formula, one built by analogy with a form of AgTa₃O₈, in space group P2_1/c."]}, "run_times": {"this_property": ["Our DFT code, r²SCAN DFPT permittivity and Born charges with their ground state (24 atoms, 72 k-points, 192-point k-mesh for the field's response in a reduced basis): 5.2 min on 16 vCPUs (Intel Xeon).", "Our DFT code, RPA@r²SCAN dielectric matrix at one q-point with its ground state (24 atoms, 4 k-points, 1,127 empty bands, 150 eV screening cutoff): 1.9 min on 16 vCPUs (Intel Xeon).", "Our DFT code, DD-RSH-CAM single point (24 atoms, 45 k-points): 74 s on 16 vCPUs (AMD EPYC).", "Our DFT code, DD-RSH-CAM's screened stand-in single point with band energies (24 atoms, 45 k-points, bands at 2 k-points): 89 s on 16 vCPUs (AMD EPYC).", "Our DFT code, r²SCAN single point (24 atoms, 45 k-points): 9 s on 4 vCPUs (Intel Xeon).", "Our DFT code, HSE06 single point with band energies (24 atoms, 45 k-points, bands at 2 k-points): 2.2 min on 16 vCPUs (Intel Xeon).", "Our DFT code, r²SCAN single point with band energies (24 atoms, 4×4×4 k-mesh, bands at 4 k-points): 19 s on 4 vCPUs (Intel Xeon).", "Our DFT code, r²SCAN DFPT Γ-point phonons, permittivity and Born charges with their ground state (24 atoms, 72 k-points, 192-point k-mesh for the field's response in a reduced basis): 39 min on 16 vCPUs (Intel Xeon).", "pydefect, finite-size charge corrections, 15 runs: 2 to 4 s each on 4 vCPUs (AMD EPYC), summing to 45 s.", "Its runs, timed or not, include those on the perfect crystal, and the semilocal search for the defect's structures."]}}